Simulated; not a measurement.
{"formula": "SmTbNBr3", "space_group": "C2/m", "property": "effective masses", "method": {"name": "r²SCAN+rVV10 without spin–orbit coupling or phonons, as the bare bands' conductivity masses, averaged over each edge's carriers at 300 K", "program": "Our DFT code and BoltzTraP2 26.3.1", "known_error": "We have no test with 4f electrons in the core, and in our tests against HSE06 with spin–orbit coupling, r²SCAN's mean masses were 8% off for the electrons of 12 semiconductors and 13% off for the holes of nine, which were mostly too light."}, "notes": ["A carrier's mass is the harmonic mean over directions.", "The distance to the next band is the least at one k-point, among the states within 0.1 eV of the edge.", "Real 4f levels, which are left out, can lie within the gap, and then take the place of a band edge.", "Values are capped at 50 mₑ. A heavier mass is only rough, and the interpolation's noise can make it far too light.", "Coordinates of k are in the reciprocal axes of the conventional cell.", "The remaining notes are on the crystal's structure and ground state.", "Sm and Tb are calculated as trivalent, with their 4f electrons held in the core, so those moments and levels are left out. Their PAW files are pslibrary's, regenerated with an added f projector that was set by agreement with VASP.", "Sm's empty 4f level may really lie below the conduction band, and narrow the gap.", "The gap in r²SCAN+rVV10 is usually too narrow, unless a real 4f level lies inside it."], "caution": "The crystal's structure or ground state is in some doubt; see the notes after the results.", "values": {"electron_mass_mₑ": 1.4, "electron_masses_by_direction_mₑ": {"along b": 0.83, "at 14° from a": 1.4, "at 14° from the normal to the ab plane": 3.9}, "electron_density_of_states_mass_mₑ": 1.4, "effective_density_of_conduction_states_at_300_K_per_cm3": 4.4e+19, "conduction_bottom_at": "zone-boundary point k = (1, 0, 0)", "distance_to_the_next_conduction_band_eV": 1.37, "hole_mass_mₑ": 2.5, "hole_masses_by_direction_mₑ": {"along b": 0.84, "at 2° from c": "over 50", "at 2° from the normal to the bc plane": "over 50"}, "hole_density_of_states_mass_mₑ": 7.0, "effective_density_of_valence_states_at_300_K_per_cm3": 4.7e+20, "valence_top_at": "zone-boundary point k = (0.5, 0.5, 0)", "distance_to_the_next_valence_band_eV": 0.35}, "structure": {"cell": {"a": 16.774, "b": 3.921, "c": 11.054, "beta": 120.51}, "sites": [["Sm", "4i", 0.1348, 0, 0.2872], ["Tb", "4i", 0.418, 0, 0.0449], ["N", "4i", 0.4274, 0, 0.8484], ["Br", "4i", 0.0515, 0, 0.7426], ["Br", "4i", 0.2252, 0, 0.115], ["Br", "4i", 0.3399, 0, 0.4843]], "relaxed_in": "r²SCAN+rVV10", "starting_structure": "a calculated one from the Open Quantum Materials Database"}, "ground_state": {"method": "r²SCAN+rVV10", "program": "our DFT code", "energy_above_hull_meV_per_atom": 5, "magnetic_order_without_4f_moments": "none"}, "notes_on_the_results": {"notes": ["Holes, whose edge lies at the zone-boundary point k = (0.5, 0.5, 0): 0.84 mₑ along b, 420 at 2° from c and 1200 at 2° from the normal to the bc plane, with a harmonic mean of 2.51. Their density-of-states mass, with all bands and valleys, is 7.02 mₑ. At the edge's own wavevector, the next band lies 0.59 eV lower. Among the states within 0.1 eV of the edge, that vertical distance falls to about 0.35 eV.", "The remaining notes are on the crystal's structure and ground state.", "The crystal's strongest bonds, judged by their lengths, formed layers before its relaxation, and now form a three-dimensional network."]}, "run_times": {"this_property": ["Our DFT code, r²SCAN+rVV10 single point with band energies, 5 runs (12 atoms, 36 k-points): from 6 s (bands at 264 k-points) to 31 s (bands at 320 k-points) on 16 vCPUs, summing to 85 s.", "Our DFT code, r²SCAN+rVV10 single point with band energies (12 atoms, 36 k-points, bands at 1 k-point): 22 s on 4 vCPUs (Intel Xeon).", "BoltzTraP2, band interpolation and Boltzmann transport (12 atoms, 3 bands, 563 irreducible k-points): 4 s on 4 vCPUs (AMD EPYC).", "Together these used 24 vCPU-minutes."]}}